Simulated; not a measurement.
{"formula": "NiPdSe3", "space_group": "P2_1/m", "property": "optical response and colour of a metal", "method": {"name": "r²SCAN", "program": "dft", "known_error": "In our tests on 21 metals, its reflectance near 633 nm missed the measured one by 4 percentage points in the median, but by 19 to 28 in copper, TiN and AuAl₂, and in an earlier test by 38 in VN."}, "notes": ["The spectrum is that of independent particles, without local fields or spin–orbit coupling. The free electrons' damping isn't calculated, but taken as 0.1 eV. The transitions between bands are smeared by 0.1 eV, and their lifetimes, which would smooth peaks and dips, are left out.", "A reflectance is a flat surface's at normal incidence, and the colour is that of its mirror reflection in daylight. They and ε are means over polarisations. The film is free-standing and has that mean ε, and the sunlight is AM1.5G. The sphere is far smaller than the wavelength, and a value for a range is a mean over photon energy.", "The lowest plasmon is taken as the first energy at which ε₁ rises through zero with an ε₂ under 2, or under 5 if that zero is sharp. The strongest peak of energy loss can lie far higher. Over 8 eV ε₁ often grazes zero, so the plasmon can be many eV wide, and another zero could have counted. Its energy hasn't been tested against measurement."], "structure": {"cell": {"a": 6.747, "b": 3.668, "c": 8.454, "beta": 99.68}, "sites": [["Ni", "2e", 0.0937, 0.25, 0.115], ["Pd", "2e", 0.4034, 0.25, 0.6856], ["Se", "2e", 0.352, 0.25, 0.339], ["Se", "2e", 0.7557, 0.25, 0.9883], ["Se", "2e", 0.8371, 0.25, 0.2942]], "relaxed_in": "r²SCAN", "starting_structure": "a calculated one from the Alexandria database"}, "values": {"unscreened_plasma_energy_of_free_electrons_eV": 1.88, "least_unscreened_plasma_energy_over_polarisations_eV": 1.67, "polarisation_of_plasmon_and_onset": "in the direction in which the crystal conducts best", "lowest_plasmon_eV": 19.56, "interband_onset_eV": null, "reflectance_percent": {"450 nm": 44, "550 nm": 50, "633 nm": 51, "650 nm": 50}, "permittivity_at_633_nm": {"ε1": 1.7, "ε2": 19}, "interband_ε2": {"0.5 eV": 17, "0.75 eV": 22, "1 eV": 40, "1.25 eV": 29, "1.5 eV": 18, "2 eV": 18, "3 eV": 9.5, "5 eV": 5.0}, "colour_CIELAB": {"L*": 76, "a*": 1, "b*": 5, "C*": 5}, "sunlight_absorbed_by_an_opaque_piece_percent": 49, "daylight_through_a_10_nm_film_percent": 29, "width_of_hyperbolic_range_eV": 0.0, "absorption_of_a_small_sphere_in_water_um2_per_um3": {"400 to 700 nm": 20, "700 to 1350 nm": 5.7}, "mean_interband_ε2_from_800_to_2500_nm": 26}, "ground_state": {"method": "r²SCAN", "program": "dft", "energy_above_hull_meV_per_atom": 124, "magnetic_order": "none"}, "notes_on_the_results": {"notes": ["The free electrons' plasma energy is 1.88 eV (2.0 nearly perpendicular to the bc plane, 2.0 along b and 1.7 at 3° from c). The plasmon is given for light polarised in the direction in which the crystal conducts best. That polarisation's ε₁ first rises through zero at 0.29 eV, but with an ε₂ of 35 that is too damped to count as a plasmon. The lowest zero that is sharp, or has little loss, is the plasmon at 19.56 eV.", "Up to 8 eV, the mean ε₂ of the transitions between bands has a local peak of 40 at 1.0 eV. For light polarised in the direction in which the crystal conducts best, the ε₂ of the transitions between bands is already over 1 at 0.3 eV, the lowest energy that is looked at, so no onset is given. A clear window, in which it stays under 1 just above the plasmon, is looked for only where the plasmon lies under 5 eV.", "At 633 nm, by axis, ε is −2.3 + 18i at 30° from a, 3.0 + 16i along b and 4.3 + 23i at 40° from c. Depending on the polarisation, the reflectance runs from 47 to 55%, a contrast of 8 points.", "The absorption of a small sphere of it in water has no strong, clear peak between 0.5 and 5 eV, but rises to 50 μm² per μm³ by 5 eV. The sphere's plasmon needs ε₁ near −3.5 and a small ε₂.", "From 1.78 eV to 4.66 eV, ε₁ is negative for one polarisation and positive for another, and that is the widest of several such stretches. But to count as hyperbolic it has to be larger in size than ε₂ in both, and no such range is 0.05 eV wide. Within that stretch it comes nearest at 3.64 eV, where ε is −2.4 + 5.3i at 3° from c and 2.3 + 5.2i nearly perpendicular to the bc plane."]}, "run_times": {"this_property": ["r²SCAN single point with independent-particle optics (10 atoms, 280 k-points, 140-point k-mesh for the optics, 166 bands, k·p interpolation between the k-points): 2.7 min on 4 vCPUs (Intel Xeon)."]}}